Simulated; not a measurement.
{"formula": "Ti3AlC2", "space_group": "P6_3/mmc", "property": "the elastic constants, and the bulk, shear and Young's moduli, in a hybrid", "method": {"name": "small strains in a hybrid, starting from the crystal as relaxed in B3LYP", "program": "dft", "run_in": "B3LYP", "as_run": ["The DFT code strained the relaxed crystal in B3LYP. Its stresses are corrected for a coarse k-mesh by runs of r²SCAN. r²SCAN has next to no gap there, so that correction is rough. With unscreened exchange a metal's shear constants may be further off."], "in_general": "The crystal is strained slightly along each independent direction, in the hybrid that relaxed it and its own magnetic order. Each cell's atoms are relaxed on a coarse k-mesh, and r²SCAN's change of stress on a fine one corrects for that, except in a magnetic or correlated insulator, or where a strain nearly closes r²SCAN's gap. The moduli are Hill's means at 0 K. The DFT code relaxes the crystal and each strained cell's atoms, and gives the stresses. Our own scripts combine them and fit the constants.", "caveats": ["Those differ slightly, which adds to the error of any difference between the runs, and can by itself fail a check."]}, "caution": "Some of these results are doubtful; see the notes after them.", "values": {"bulk_modulus_in_GPa": 164, "shear_modulus_in_GPa": 135, "Young's_modulus_in_GPa": 318}, "structure": {"cell": {"a": 3.086, "c": 18.607}, "sites": [["Ti", "2a", 0, 0, 0], ["Ti", "4f", "1/3", "2/3", 0.1273], ["Al", "2b", 0, 0, 0.25], ["C", "4f", "1/3", "2/3", 0.5699]], "relaxed_in": "B3LYP", "starting_structure": "a calculated one from the Materials Project"}, "notes_on_the_results": {"notes": ["The DFT code strained the relaxed crystal in B3LYP. Its stresses are corrected for a coarse k-mesh by runs of r²SCAN. r²SCAN has next to no gap there, so that correction is rough. With unscreened exchange a metal's shear constants may be further off.", "Elastic constants in GPa (atoms relaxed under strains of about 2%, x along a and y in the plane of a and b): C₁₁ = 376, C₁₂ = 76.3, C₁₃ = 67.1, C₃₃ = 310, C₄₄ = 123.", "A polycrystal, by Hill's mean: bulk modulus 164 GPa, shear modulus 135 GPa, Young's modulus 318 GPa, Poisson's ratio 0.18.", "With 162 k-points on the coarse mesh in place of 128, the bulk and shear moduli are 164 and 134 GPa, and single strains' stiffnesses move by up to 1%.", "Held at the hybrid's lattice and not its own, and with its atoms relaxed, r²SCAN gives a bulk modulus of 161 GPa and a shear modulus of 135 GPa."], "on_the_method": {"caveats": ["With 162 k-points on the coarse mesh in place of 128, the bulk and shear moduli are 164 and 134 GPa, and single strains' stiffnesses move by up to 1%."]}}, "run_times": {"this_calculation": ["r²SCAN relaxation in a fixed cell for the elastic constants, 5 runs (12 atoms, 1,444 k-points): from 22 s to 89 s (both of those: 5 steps) on 16 vCPUs, summing to 3.5 min.", "B3LYP relaxation in a fixed cell for the elastic constants, 4 runs (12 atoms, 128 k-points): from 2.4 min (3 steps) to 5.2 min (5 steps) on 16 vCPUs, summing to 14 min.", "r²SCAN single point for the elastic constants, 8 runs (12 atoms): from 14 s to 22 s (both of those: 162 k-points) on 4 vCPUs (Intel Xeon), summing to 2.4 min.", "r²SCAN single point for the elastic constants, 4 runs (12 atoms, 1,444 k-points): 5 to 25 s each on 16 vCPUs, summing to 51 s.", "B3LYP single point for the elastic constants, 4 runs (12 atoms, 162 k-points): 50 s to 3.8 min each on 16 vCPUs, summing to 9.6 min.", "Together these used 7.6 vCPU-hours."]}}